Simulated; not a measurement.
{"formula": "KCr3O8", "space_group": "C2/m", "property": "orbital make-up of the electronic states", "method": {"name": "r²SCAN+U (U = 1 eV on Cr), with Löwdin's projections of the states", "program": "our DFT code", "known_error": "In our tests on eleven compounds of Cr to Ni, VASP's U, which acts on other orbitals than our DFT code's, gave the d states 1 to 9 points more of the valence edge, in one made the lowest empty state another band's, and moved the d states' centre up by up to 0.4 eV and the anion's p down by up to 0.6 in the five where those were compared, while another choice of orbitals often changes a share by 10 to 60% of itself."}, "notes": ["Our DFT code projects the states on free atoms' orbitals, made orthogonal by Löwdin's method, and our own script averages over energy, so counts and shares are approximate.", "A shell's centre is the mean energy of the middle 80% of its filled states, over all its element's atoms, and its marks are the means around their 10% and 90% points. Its count includes its share of the bonds, so a formally empty shell has one too.", "What a shell has below the lowest energy that is counted, as in the 2s bands of N, O and F, is left out, so its count can be short.", "Energies are from the valence-band top, and states are counted down to −12 eV, or −17 for K 3p. A shell may have gaps between its marks, so its centre is a mean and needn't be a level. Weight in a distant band can pull a mark far out, and the centre too.", "The U lowers the filled states of the shell that it acts on and raises the empty ones, so these figures depend on its size.", "The shares of the highest filled and the lowest empty state are means over any states that are degenerate with them. Those within 0.3 eV can differ, since a flatter band nearby can outweigh that state.", "The rest of the states lies in shells that aren't named, such as most elements' outer s, or in no orbital, as between the atoms. Most metals' empty p shells aren't projected on, so their neighbours' counts and shares take in part of that weight.", "The remaining notes are on the crystal's structure and ground state.", "In our tests on oxides, the gap in r²SCAN with a U missed measured ones by 0.5 eV on average, and was about as often too wide as too narrow.", "r²SCAN+U can choose the wrong magnetic order, or give one to a crystal that really has none."], "structure": {"cell": {"a": 8.557, "b": 5.449, "c": 7.655, "beta": 95.12}, "sites": [["K", "2a", 0, 0, 0], ["Cr", "2c", 0, 0, 0.5], ["Cr", "4i", 0.374, 0, 0.7043], ["O", "4i", 0.2258, 0, 0.5537], ["O", "4i", 0.3167, 0, 0.897], ["O", "8j", 0.0179, 0.2489, 0.3183]], "relaxed_in": "r²SCAN+U (U = 1 eV on Cr)", "starting_structure": "a measured one from the Crystallography Open Database"}, "values": {"filled_shells": {"K 3p": {"electrons_per_atom": 6.0, "centre_eV": -11.42, "lower_mark_eV": -11.5, "upper_mark_eV": -11.3}, "Cr 3d": {"electrons_per_atom": 3.9, "centre_eV": -3.82, "lower_mark_eV": -5.3, "upper_mark_eV": -0.5}, "O 2p": {"electrons_per_atom": 4.7, "centre_eV": -2.98, "lower_mark_eV": -5.1, "upper_mark_eV": -1.1}}, "shares_within_0.3_eV_of_the_valence_band_top_percent": {"Cr 3d": 56, "O 2p": 41, "the rest": 3}, "shares_within_0.3_eV_of_the_conduction_band_bottom_percent": {"Cr 3d": 63, "O 2p": 30, "the rest": 7}, "shares_of_the_highest_filled_state_percent": {"Cr 3d": 54, "O 2p": 43, "the rest": 3}, "shares_of_the_lowest_empty_state_percent": {"Cr 3d": 71, "O 2p": 23, "the rest": 6}}, "ground_state": {"method": "r²SCAN+U", "program": "our DFT code", "energy_above_hull_meV_per_atom": 0, "magnetic_order": "antiferromagnetic"}, "notes_on_the_results": {"notes": ["The highest energy at which K 3p holds most of the states is −11.32 eV, and the next band begins 5.45 eV above that."]}, "run_times": {"this_property": ["Our DFT code, r²SCAN+U single point with density of states (24 atoms, 60 k-points, 528-point k-mesh for the density of states, spin-polarised): 1.9 min on 16 vCPUs (AMD EPYC)."]}}